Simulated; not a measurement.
{"subject": "Segregation of Al in place of Si to the coincidence interface of tetragonal WSi2(110) with Ti-terminated TiN(111)", "series": ["Guests in place of Si at the coincidence interface of tetragonal WSi2(110) with Ti-terminated TiN(111), in which the guest changes", "Al in place of Si at the interfaces of WSi2 (C11b), in which the other material or the faces that meet changes"], "method": "Plane-wave PAW r²SCAN, at a cutoff of 510 eV, with no spin–orbit coupling, zero-point energy or entropy. The periodic cell has 135 sites and one guest for every 0.71 nm² of the interface, 9.0 Å from its images. Its size is fixed, and its second interface, whose atoms are held, is 13.6 Å away across the WSi2. The learned potential PET-MAD proposed forms at the interface from 63 starts. r²SCAN relaxed 11 of those forms, mostly the likeliest to be lowest. The perfect crystal, in a cell of 81 sites, was searched likewise. Throughout, the perfect crystal included, the guest replaces one Si atom. It may prefer another sort of site, which isn't compared here. A guest beside a vacancy wasn't tried, and a large one may lie lower there. Nor was it tried on the sites of the TiN or inside that, where it may lie lower. Relaxations ran to 0.015 eV/Å, looser than the program's default, on 6 k-points with a Gaussian smearing of 0.25 eV. Each energy is a single point on 35 k-points, at a smearing of 0.15 eV, with a search for lower electronic states, extrapolated to no smearing. In those the program solves a few k-points and interpolates to the rest, which isn't its default, and the search's trials take a coarser mesh. The other cells' meshes are about as dense. The other methods are such single points on r²SCAN's lowest structures, scaled to their own volume of WSi2: PBEsol (480 eV, lengths × 0.9988) and RPBE (480 eV, lengths × 1.011). Neighbours are an element's atoms up to 1.25 times as far as its nearest. A segregation energy is a form's energy less that of the guest's lowest form in the perfect crystal, so a negative one means that the interface binds it. The perfect crystal's lowest form was also relaxed in r²SCAN in a cell of 432 sites. That changes its lowest energy by -0.07 eV in r²SCAN, -0.06 eV in PBEsol and -0.06 eV in RPBE, and the segregation energies count from there. Whether the guest would dissolve or precipitate isn't tested.", "known_errors": "In our tests on 6 cases at interfaces, twice the area moved the lowest segregation energy by 0.04 eV on average (8% of the mean size, and at most 0.11 eV), and the change in the work of separation by 0.07 eV on average (8% of the mean size, and at most 0.18 eV). Harder searches on other potentials found a form over 0.05 eV lower, in the bulk or at the interface, in none of 20 random cases, and on the faces in 4 of 20. None of those tests had a compound wire or SiO2. In MoSi2 and WSi2 a defect's energy can converge slowly with the cell's size. So a weak binding's sign may differ at a lower coverage. ", "lab_check": "Too few measurements could be compared to pass or fail our segregation energies at interfaces. Against the only one, a loosely measured enthalpy at Al's interface with Al₂O₃, r²SCAN bound the guest too weakly, by 57% of the measured size.", "clean_interface": {"method": "r²SCAN", "surface_cells_of_wire_and_partner": [4, 9], "angle_between_their_shortest_lattice_vectors_deg": 0.2, "wire_strain_percent": 0, "partner_principal_strains_percent": [1.2, 0.4], "wire_thickness_A": 13.6, "partner_thickness_A": 9.6, "wire_atoms_in_a_full_layer": 12, "wire_atoms_added_at_the_interface": 0, "wires_outer_layers": [{"atoms": 12, "spacing_from_the_partners_first_layer_A": 2.34}], "pairs_across_the_interface": {"Si-N": {"shortest_A": 3.49}, "Si-Ti": {"shortest_A": 2.46, "within_3.25_A": {"pairs_per_nm2": 19.7, "mean_A": 2.66}}, "W-N": {"shortest_A": 3.62}, "W-Ti": {"shortest_A": 2.55, "within_3.86_A": {"pairs_per_nm2": 26.8, "mean_A": 3.32}}}, "work_of_separation_J_m2": 4.49, "work_of_parting_one_layer_within_the_wire_J_m2": 4.3, "found_by": "learned potentials' searches over translations and the number of the wire's formula units, with the lowest forms relaxed in r²SCAN. The orientation and termination were chosen, and the interface was kept sharp."}, "in_the_perfect_crystal": [{"form": "in place of Si", "r²SCAN": {"site_without_the_guest": {"neighbours": "9 Si at a mean 2.88 Å and 5 W at a mean 2.61 Å", "Voronoi_volume_A3": 13.4}, "guest_to_neighbours_A": {"Si": [2.57, 2.61, 2.61, 2.61, 2.61, 3.19, 3.19, 3.19, 3.19], "W": [2.63, 2.66, 2.66, 2.66, 2.66]}, "guest_Voronoi_volume_A3": 13.6, "largest_move_of_the_host_A": 0.04, "guest_Bader_charge_e": 2.07, "guest_Hirshfeld_moment_muB": 0.0}, "PBEsol": {"guest_Hirshfeld_moment_muB": 0.0}, "RPBE": {"guest_Hirshfeld_moment_muB": 0.0}}], "at_the_interface": [{"form": "in place of Si, 1.1 Å from the plane", "such_places_per_nm2": 2.82, "r²SCAN": {"site_without_the_guest": {"neighbours": "4 W at a mean 2.62 Å, 4 Si at a mean 2.64 Å, 2 Ti at a mean 2.71 Å and 3 N at a mean 3.94 Å", "Voronoi_volume_A3": 14.2}, "guest_to_neighbours_A": {"Si": [2.58, 2.61, 2.65, 2.66, 3.21], "W": [2.64, 2.65, 2.69, 2.71], "Ti": [2.75, 2.77, 3.41], "N": [3.51, 4.15, 4.17]}, "guest_Voronoi_volume_A3": 14.6, "largest_move_of_the_host_A": 0.09, "guest_Bader_charge_e": 1.58, "guest_Hirshfeld_moment_muB": 0.0, "segregation_energy_eV": 0.12}, "PBEsol": {"guest_Hirshfeld_moment_muB": 0.0}, "RPBE": {"guest_Hirshfeld_moment_muB": 0.0}}, {"form": "in place of Si, 1.1 Å from the plane", "such_places_per_nm2": 2.82, "r²SCAN": {"site_without_the_guest": {"neighbours": "4 Si at a mean 2.63 Å, 4 W at a mean 2.64 Å and 3 Ti at a mean 2.90 Å", "Voronoi_volume_A3": 14.2}, "guest_to_neighbours_A": {"Si": [2.57, 2.58, 2.65, 2.67], "W": [2.64, 2.64, 2.72, 2.73], "Ti": [2.73, 2.75, 3.36]}, "guest_Voronoi_volume_A3": 14.5, "largest_move_of_the_host_A": 0.08, "guest_Bader_charge_e": 1.57, "guest_Hirshfeld_moment_muB": 0.0, "segregation_energy_eV": 0.13}}, {"form": "in place of Si, 1.1 Å from the plane", "such_places_per_nm2": 1.41, "r²SCAN": {"site_without_the_guest": {"neighbours": "4 Si at a mean 2.66 Å, 4 W at a mean 2.63 Å, 3 Ti at a mean 2.89 Å and 3 N at a mean 3.89 Å", "Voronoi_volume_A3": 14.3}, "guest_to_neighbours_A": {"Si": [2.58, 2.65, 2.65, 2.65], "W": [2.65, 2.65, 2.7, 2.73], "Ti": [2.74, 2.74, 3.36]}, "guest_Voronoi_volume_A3": 14.6, "largest_move_of_the_host_A": 0.08, "guest_Bader_charge_e": 1.59, "guest_Hirshfeld_moment_muB": 0.0, "segregation_energy_eV": 0.14}}, {"form": "in place of Si, 1.1 Å from the plane (the roomiest site)", "such_places_per_nm2": 1.41, "r²SCAN": {"site_without_the_guest": {"neighbours": "4 W at a mean 2.63 Å, 6 Si at a mean 2.85 Å, 3 Ti at a mean 2.92 Å and 3 N at a mean 3.95 Å", "Voronoi_volume_A3": 14.3}, "guest_to_neighbours_A": {"Si": [2.6, 2.63, 2.66, 2.67, 3.23, 3.23], "W": [2.65, 2.65, 2.67, 2.72], "Ti": [2.74, 2.75, 3.38], "N": [3.51, 4.16, 4.16]}, "guest_Voronoi_volume_A3": 14.6, "largest_move_of_the_host_A": 0.08, "guest_Bader_charge_e": 1.61, "guest_Hirshfeld_moment_muB": 0.0, "segregation_energy_eV": 0.14}}, {"form": "in place of Si, 3.4 Å from the plane", "such_places_per_nm2": 1.41, "r²SCAN": {"site_without_the_guest": {"neighbours": "5 W at a mean 2.61 Å and 5 Si at a mean 2.64 Å", "Voronoi_volume_A3": 13.6}, "guest_to_neighbours_A": {"Si": [2.57, 2.61, 2.61, 2.66, 2.67], "W": [2.61, 2.63, 2.66, 2.66, 2.71]}, "guest_Voronoi_volume_A3": 13.8, "largest_move_of_the_host_A": 0.06, "guest_Bader_charge_e": 2.07, "guest_Hirshfeld_moment_muB": 0.0, "segregation_energy_eV": 0.17}}, {"form": "in place of Si, 3.4 Å from the plane", "such_places_per_nm2": 1.41, "r²SCAN": {"site_without_the_guest": {"neighbours": "5 W at a mean 2.61 Å and 5 Si at a mean 2.63 Å", "Voronoi_volume_A3": 13.6}, "guest_to_neighbours_A": {"Si": [2.57, 2.61, 2.61, 2.64, 2.66], "W": [2.61, 2.64, 2.66, 2.66, 2.7]}, "guest_Voronoi_volume_A3": 13.8, "largest_move_of_the_host_A": 0.05, "guest_Bader_charge_e": 2.07, "guest_Hirshfeld_moment_muB": 0.0, "segregation_energy_eV": 0.19}}, {"form": "in place of Si, 1.4 Å from the plane (the tightest site)", "such_places_per_nm2": 1.41, "r²SCAN": {"site_without_the_guest": {"neighbours": "1 Ti at a mean 2.46 Å, 4 W at a mean 2.58 Å and 6 Si at a mean 2.71 Å", "Voronoi_volume_A3": 13.0}, "guest_to_neighbours_A": {"Si": [2.46, 2.56, 2.56, 2.56, 3.01, 3.01], "W": [2.51, 2.63, 2.69, 2.69], "Ti": [2.54]}, "guest_Voronoi_volume_A3": 13.3, "largest_move_of_the_host_A": 0.06, "guest_Bader_charge_e": 1.71, "guest_Hirshfeld_moment_muB": 0.0, "segregation_energy_eV": 0.49}}], "lowest_form": {"segregation_energy_eV": {"r²SCAN": 0.12, "PBEsol": 0.11, "RPBE": 0.12}, "agreement": "The methods agree on the sign. In r²SCAN, PBEsol and RPBE the guest prefers the bulk. They span 0.01 eV, or 8% of the largest."}, "cohesion": {"method": "The cell is parted between its two materials by 13 Å of vacuum, with a dipole correction, and relaxed. The change in the work of separation is the guest's energy on the faces less that in its lowest form at the interface (Rice and Wang's measure), so a positive one strengthens it and a negative one embrittles it. This is ideal brittle parting, with no plasticity, and it matters only as far as the guest gathers there. r²SCAN relaxed 3 of the potential's forms on the faces. The two materials stay joined at the cell's second interface.", "lab_check": "This sort missed its lab check, of the sign of a guest's effect on adhesion. With the guest in the lowest form that counted on either face, r²SCAN (in some cases r²SCAN+rVV10) had the right sign in 12 of 13 cases where it lowers a measured adhesion, and in 6 of 11 where it raises one (3 of 11 before we found values on oxides' faces unsound, and stopped counting them). With the guest kept on the wire's face those were 9 of 13 and 9 of 11. Most of the measurements are loose, and a bare face can be far more reactive than a real one.", "doubts": ["Some of these results are doubtful; see the notes after them."], "with_the_guest_on_the_face_of_the_wire": {"form": "in place of Si, in the outermost plane of the face of WSi2", "r²SCAN": {"site_without_the_guest": {"neighbours": "4 Si at a mean 2.62 Å and 4 W at a mean 2.62 Å"}, "guest_to_neighbours_A": {"Si": [2.52, 2.63, 2.63, 2.74], "W": [2.68, 2.69, 2.69, 2.8]}, "largest_move_of_the_host_A": 0.07, "guest_Bader_charge_e": 1.88, "guest_Hirshfeld_moment_muB": 0.0, "change_in_work_function_eV": -0.02, "segregation_energy_eV": -0.1}, "PBEsol": {"guest_Hirshfeld_moment_muB": 0.0}, "RPBE": {"guest_Hirshfeld_moment_muB": 0.0}, "change_in_work_of_separation_eV_per_guest": {"r²SCAN": -0.22, "PBEsol": -0.24, "RPBE": -0.22}, "at_this_coverage": {"r²SCAN": {"J_m2": -0.05, "percent_of_the_clean_work": -1.1}}, "agreement": "The methods agree on the sign. In r²SCAN, PBEsol and RPBE it lowers the work of separation of the interface. They span 0.02 eV, or 8% of the largest."}, "with_the_guest_on_the_face_of_the_other_material": {"form": "2.1 Å beyond the outermost plane of the face of TiN, with one Si site left empty on the other face", "r²SCAN": {"site_without_the_guest": {"neighbours": "4 Si at a mean 2.62 Å and 4 W at a mean 2.62 Å"}, "guest_to_neighbours_A": {"Ti": [2.69, 2.69, 2.7], "N": [3.62, 3.63, 3.64]}, "largest_move_of_the_host_A": 0.07, "guest_Bader_charge_e": -0.63, "guest_Hirshfeld_moment_muB": 0.14, "change_in_work_function_eV": -0.09, "segregation_energy_eV": 1.41}, "PBEsol": {"guest_Hirshfeld_moment_muB": 0.0}, "RPBE": {"guest_Hirshfeld_moment_muB": 0.04}, "change_in_work_of_separation_eV_per_guest": {"r²SCAN": 1.29, "PBEsol": 1.45, "RPBE": 1.16}, "at_this_coverage": {"r²SCAN": {"J_m2": 0.29, "percent_of_the_clean_work": 6.5}}, "agreement": "The methods agree on the sign. In r²SCAN, PBEsol and RPBE it raises the work of this parting, which isn't the easiest. They span 0.29 eV, or 20% of the largest."}, "notes_on_the_results": {"doubts": ["In r²SCAN, PBEsol and RPBE, on the faces, the cell without the guest is magnetic, and the guest can change its moments.", "The clean WSi2 parts more easily within itself, so this isn't where the joint would break, and its own atoms may also gain by staying on the other face."]}}, "structure": {"about": "The lowest form at the interface, relaxed in r²SCAN, in Å, from the guest outwards. The interface is normal to z.", "cell": [[9.029, 0.0, 0.0], [4.46, 7.851, 0.0], [1.113, 0.648, 23.214]], "atoms": "Al 0.00 0.00 0.00; Si 2.26 1.23 0.04; Si 0.03 -2.59 -0.29; W -2.28 -1.32 -0.12; Si -2.32 1.26 0.04; W 2.29 -1.33 -0.13; Si -1.13 -0.65 -2.32; W -0.02 2.69 -0.06; W 1.13 0.67 -2.37; Ti -1.53 0.00 2.28; Ti 1.52 -0.01 2.31; Si -1.13 1.96 -2.27; Si 1.15 -1.94 -2.38; Ti -0.01 -2.63 2.18; N -0.01 -0.88 3.40; Ti -0.03 2.58 2.49; N 1.50 1.72 3.46; Si 1.09 3.27 -2.30; N -1.55 1.72 3.47; W -3.38 0.67 -2.37; Si 3.37 -0.66 -2.40; W -1.12 -3.28 -2.38; Si -2.20 -3.90 -0.01; Si 4.49 -0.01 -0.30; Si 2.26 -3.89 0.00; Ti 2.95 2.61 2.24; Si 3.37 1.97 -2.33; Si -3.38 -1.96 -2.34; Si 0.00 0.01 -4.61; Ti -3.02 -2.67 2.24; Ti 3.03 -2.66 2.28; N 3.01 -0.89 3.41; N -3.02 -0.89 3.40; Ti -0.02 0.83 4.66; Ti 4.51 -0.01 2.16; N -1.50 -3.51 3.39; N 1.52 -3.51 3.39; Ti -1.50 -1.76 4.56; Ti 1.49 -1.77 4.57; W 4.48 2.63 -0.12; Si -4.53 -2.55 0.02; Si 2.23 1.31 -4.61; W -2.25 -1.31 -4.62; Si -2.27 1.31 -4.62; W -0.02 2.62 -4.62; W 2.26 -1.31 -4.64; Si 0.00 -2.63 -4.63; Ti 2.99 0.86 4.62; Ti -3.03 0.86 4.61; N 4.49 1.73 3.39; Ti 1.49 3.48 4.65; Ti -1.56 3.47 4.65; N 1.51 -0.02 5.86; N -1.54 -0.02 5.86; N 0.00 -2.64 5.82; N -0.03 2.60 5.90; Si -4.51 0.01 -4.62; Si -2.23 -3.92 -4.63; N -4.50 -3.50 3.46; Ti -4.52 -1.77 4.62; Si 5.62 3.27 -2.34; Ti 6.01 2.60 2.25; W -5.63 -3.27 -2.36; W 4.49 2.62 -4.63; Si -4.51 -2.63 -4.61; W 1.12 0.65 -6.89; Si -1.14 -0.67 -6.90; N 2.99 2.59 5.86; N -3.01 -2.62 5.86; N 3.02 -2.62 5.86; Ti 0.00 -0.87 7.06; Si -1.13 1.97 -6.88; Si 1.13 -1.97 -6.89; Ti 4.48 3.48 4.56; N 4.50 -0.02 5.86; Ti -1.52 1.74 7.14; Ti 1.47 1.73 7.15; Si 3.37 -0.66 -6.88; Si 1.10 3.27 -6.88; W -3.39 0.65 -6.88; W -1.11 -3.27 -6.90; Ti -3.01 -0.89 7.10; Ti 2.99 -0.89 7.11; Si -3.36 -1.96 -6.89; Si 3.37 1.97 -6.90; Ti -1.52 -3.52 7.06; Ti 1.53 -3.51 7.06; N -0.02 0.86 8.32; N 1.52 -1.75 8.25; Ti 4.49 1.74 7.10; N -1.53 -1.75 8.26; N 5.98 2.59 5.86; N 2.99 0.86 8.32; N -3.04 0.86 8.31; Si -6.74 -3.92 -4.61; N 1.47 3.48 8.31; N -1.55 3.48 8.32; Ti -4.51 -3.51 7.15; Si -0.01 -0.01 -9.17; Si 5.60 3.27 -6.90; W -5.63 -3.27 -6.89; Si -2.29 1.30 -9.12; W 2.24 -1.32 -9.14; W -0.01 2.62 -9.14; Si 2.24 1.31 -9.17; W -2.25 -1.32 -9.17; Ti -1.52 -0.03 9.43; Ti 1.48 -0.04 9.46; Ti 0.00 -2.63 9.22; Si 0.00 -2.63 -9.22; N -4.52 -1.76 8.32; Ti -0.01 2.62 9.52; N 4.47 3.46 8.26; Si -4.50 0.01 -9.11; Si -2.23 -3.93 -9.21; Ti 2.98 -2.63 9.46; Ti -2.98 -2.63 9.47; Ti 2.99 2.63 9.47; W 4.49 2.62 -9.17; Ti 4.49 -0.02 9.55; Si -4.50 -2.62 -9.17; Si -1.17 1.94 -11.23; W 1.11 0.65 -11.39; Ti 5.97 2.62 9.43; Si -1.16 -0.64 -11.51; Si 3.40 -0.65 -11.20; Si 1.19 -1.94 -11.53; W -3.39 0.65 -11.36; W -1.11 -3.28 -11.44; Si 1.07 3.25 -11.50; Si -6.75 -3.93 -9.17; Si 3.40 1.89 -11.53; Si -3.42 -1.91 -11.53; W -5.63 -3.29 -11.39; Si 5.62 3.23 -11.51"}, "run_times": ["relaxations with the learned potential PET-MAD, which propose the guest's sites, 3 runs (81 to 135 atoms): 35 to 201 s each on 16 vCPUs (AMD EPYC, Intel Xeon).", "r²SCAN relaxation, 16 runs (81 to 135 atoms): 41 to 884 s each on 8 vCPUs (AMD EPYC, Intel Xeon).", "r²SCAN single point, with a search for lower electronic states, in the DFT code, 4 runs (81 atoms): 146 to 464 s each on 8 vCPUs (AMD EPYC, Intel Xeon).", "PBEsol stresses of the perfect crystal, for its lattice, in the DFT code (3 atoms): 22 s on 16 vCPUs (AMD EPYC).", "PBEsol single point, with a search for lower electronic states, in the DFT code, 4 runs (81 atoms): 87 to 263 s each on 8 vCPUs (AMD EPYC, Intel Xeon).", "RPBE stresses of the perfect crystal, for its lattice, in the DFT code (3 atoms): 25 s on 16 vCPUs (AMD EPYC).", "RPBE single point, with a search for lower electronic states, in the DFT code, 4 runs (81 atoms): 88 to 451 s each on 8 vCPUs (AMD EPYC, Intel Xeon).", "r²SCAN single point, with a search for lower electronic states, in the DFT code, 8 runs (135 atoms): 441 to 1,344 s each on 16 vCPUs (AMD EPYC, Intel Xeon).", "PBEsol single point, with a search for lower electronic states, in the DFT code, 2 runs (135 atoms): 356 to 493 s each on 16 vCPUs (AMD EPYC).", "RPBE single point, with a search for lower electronic states, in the DFT code, 2 runs (135 atoms): 332 to 429 s each on 16 vCPUs (AMD EPYC).", "r²SCAN relaxation, 4 runs (135 atoms): 772 to 2,687 s each on 16 vCPUs (AMD EPYC, Intel Xeon).", "r²SCAN relaxation, 2 runs (135 to 432 atoms): 23 to 52 s each on one H100.", "r²SCAN single point, with a search for lower electronic states, in the DFT code (135 atoms): 134 s on one H200.", "r²SCAN single point, with a search for lower electronic states, in the DFT code, 4 runs (135 to 432 atoms): 51 to 149 s each on one H100.", "PBEsol single point, with a search for lower electronic states, in the DFT code, 4 runs (135 to 432 atoms): 21 to 56 s each on one H100.", "PBEsol single point, with a search for lower electronic states, in the DFT code (135 atoms): 50 s on one H200.", "RPBE single point, with a search for lower electronic states, in the DFT code, 4 runs (135 to 432 atoms): 24 to 57 s each on one H100.", "RPBE single point, with a search for lower electronic states, in the DFT code (135 atoms): 58 s on one H200."]}